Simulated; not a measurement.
{"formula": "TaMo5", "space_group": "P4/mmm", "property": "orbital make-up of the electronic states", "method": {"name": "r²SCAN, with Löwdin's projections of the states", "program": "our DFT code", "known_error": "In our tests on 61 crystals, our DFT code and VASP agreed within 0.05 eV on a centre and 1 point on a share nine times in ten, but another choice of orbitals often changes a share by 10 to 60% of itself, and typically moves a centre by 0.1 eV, or by 0.3 for an early metal's d and 0.7 for a metal's p."}, "notes": ["Our DFT code projects the states on free atoms' orbitals, made orthogonal by Löwdin's method, and our own script averages over energy, so counts and shares are approximate.", "A shell's centre is the mean energy of the middle 80% of its filled states, over all its element's atoms, and its marks are the means around their 10% and 90% points. Its count includes its share of the bonds, so a formally empty shell has one too.", "Energies are from the Fermi level, and states are counted down to −17 eV. A shell may have gaps between its marks, so its centre is a mean and needn't be a level. Weight in a distant band can pull a mark far out, and the centre too.", "Densities of states are of both spins, and are converged to about 5%, except beside narrow peaks and in dips. Those at the Fermi level are averaged over about 0.1 eV, so beside a steep edge they take in its tail.", "The rest of the states lies in shells that aren't named, such as most elements' outer s, or in no orbital, as between the atoms. Most metals' empty p shells aren't projected on, so their neighbours' counts and shares take in part of that weight.", "These states are calculated without spin–orbit coupling, which would split Ta 5d."], "values": {"filled_shells": {"Ta 5d": {"electrons_per_atom": 3.9, "centre_eV": -2.51, "lower_mark_eV": -4.4, "upper_mark_eV": -0.9}, "Mo 4d": {"electrons_per_atom": 5.2, "centre_eV": -2.75, "lower_mark_eV": -4.6, "upper_mark_eV": -1.0}}, "states_at_the_fermi_level_per_eV_per_atom": 0.5, "mean_states_per_eV_per_atom_in_ranges_from_the_fermi_level": {"−1.5 to 0 eV": 0.81, "−0.3 to 0 eV": 0.5, "0 to 0.3 eV": 0.55, "0 to 1.5 eV": 0.78}, "shares_at_the_fermi_level_percent": {"Mo 4d": 74, "Ta 5d": 11, "the rest": 15}, "states_at_the_fermi_level_per_eV_per_atom_of_its_element": {"Ta 5d": 0.34, "Mo 4d": 0.45}}, "structure": {"cell": {"a": 3.171, "c": 9.537}, "sites": [["Ta", "1a", 0, 0, 0], ["Mo", "1d", 0.5, 0.5, 0.5], ["Mo", "2g", 0, 0, 0.3348], ["Mo", "2h", 0.5, 0.5, 0.1722]], "relaxed_in": "r²SCAN", "starting_structure": "a calculated one from the Alexandria database"}, "ground_state": {"method": "r²SCAN", "program": "our DFT code", "energy_above_hull_meV_per_atom": 4, "magnetic_order": "none"}, "notes_on_the_results": {"notes": ["Within 1.5 eV of the Fermi level the density of states, per eV and atom and averaged over about 0.1 eV, is highest (1.63) at the lower end of that range. Within 1.5 eV of the Fermi level it is lowest (0.43) at −0.45 eV."]}, "run_times": {"this_property": ["Our DFT code, r²SCAN single point with density of states (6 atoms, 484 k-points, 3,087-point k-mesh for the density of states): 54 s on 4 vCPUs (Intel Xeon)."]}}